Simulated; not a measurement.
{"formula": "NaTlInCl6", "space_group": "P-31c", "property": "electric field gradients and quadrupole couplings", "method": {"name": "r²SCAN+rVV10", "program": "dft", "known_error": "In our tests on 74 crystals, none a known magnet or with a U, 83 quadrupole couplings lay typically 10% from the measured ones, but small ones can be far off, and in four salts with nearly degenerate d orbitals Fe's Mössbauer splittings were mostly 1.6 to 3 times too large."}, "notes": ["The gradients are for atoms at rest. Vzz is the tensor's principal value of largest size. A coupling is the size of eQVzz/h, for the isotope's tabulated quadrupole moment Q (Stone, IAEA, INDC(NDS)-0833, 2021).", "Spin–orbit coupling is left out, which can move the gradients at and beside Tl and In. In our tests it moved some heavy elements' by next to nothing, and Bi's in Bi₂Se₃ by over half.", "We haven't compared a gradient at Tl with measurement, so the known error doesn't cover it.", "The gradients are those of the magnetic state, whose order, uneven filling of the orbitals or slight distortion can give a site a gradient or an asymmetry that the structure's symmetry forbids. Where it makes a site's atoms differ, the largest is given. An NQR line leaves out the hyperfine field of that order, which would split it.", "The remaining notes are on the crystal's structure and ground state.", "r²SCAN+rVV10 can choose the wrong magnetic order, or give one to a crystal that really has none."], "caution": "The crystal's structure or ground state is in some doubt; see the notes after the results.", "values": {"sites": {"Na": {"Vzz_1e21_V_per_m2": 0.063, "asymmetry": 0.0, "isotope": "23Na", "quadrupole_coupling_size_MHz": 0.158, "highest_NQR_line_MHz": 0.079}, "Tl": {"Vzz_1e21_V_per_m2": 5.84, "asymmetry": 0.0}, "In": {"Vzz_1e21_V_per_m2": -0.052, "asymmetry": 0.0, "isotope": "115In", "quadrupole_coupling_size_MHz": 0.962, "highest_NQR_line_MHz": 0.16}, "Cl": {"Vzz_1e21_V_per_m2": -11.3, "asymmetry": 0.6, "Vzz_axis": "at 87° to its shortest bond (to In)", "isotope": "35Cl", "quadrupole_coupling_size_MHz": 22.3, "highest_NQR_line_MHz": 11.8}}}, "structure": {"cell": {"a": 6.833, "c": 11.849}, "sites": [["Na", "2b", 0, 0, 0], ["Tl", "2c", "1/3", "2/3", 0.25], ["In", "2d", "2/3", "1/3", 0.25], ["Cl", "12i", 0.0334, 0.3644, 0.6256]], "relaxed_in": "r²SCAN+rVV10", "starting_structure": "a calculated one from the Alexandria database"}, "ground_state": {"method": "r²SCAN+rVV10", "program": "dft", "energy_above_hull_meV_per_atom": 75, "magnetic_order": "antiferromagnetic", "kind_of_order_is_decided_in_this_method": false}, "notes_on_the_results": {"notes": ["By Löwdin's projections, Cl's p orbital along the axis of Vzz holds 1.94 electrons, and the two across it 1.75 each on average. These counts move charge from anions to cations, so they compare only between sites with like neighbours, and to about 0.03 electron. In our tests an imbalance of under 0.2 electron followed the gradient poorly.", "The remaining notes are on the crystal's structure and ground state.", "The magnetic order is undecided, since the lowest states are too close to rank with confidence.", "The gap depends on the order: in r²SCAN+rVV10 and on the same k-points, another state, with a net moment of 1.0 μB per formula unit, has a gap that is 0.15 eV narrower.", "In r²SCAN+rVV10, a gap as narrow as this crystal's is often half the real one, or less.", "By the formula's charges, its Tl has a partly filled s shell, so in the real crystal those ions may split into two valences, and have no moments. In our tests the lowest forms of BaBiO₃, SrBiO₃ and BiO₂ had two Bi sites and no moments."]}, "run_times": {"this_property": ["r²SCAN+rVV10 single point with electric field gradients (18 atoms, 96 k-points, spin-polarised): 49 s on 16 vCPUs (Intel Xeon).", "r²SCAN+rVV10 single point (18 atoms, 96 k-points, spin-polarised): 39 s on 16 vCPUs (Intel Xeon).", "Together these used 23 vCPU-minutes."]}}